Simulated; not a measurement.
{"formula": "Zr3Al", "space_group": "P6_3/mmc", "property": "Bader charges", "method": {"name": "r²SCAN, with Bader's analysis of the density", "program": "our DFT code", "known_error": "In our tests on over 100 crystals, our DFT code's and VASP's mean charges of an element differed by 0.01 e in the median, and by about 0.3 e at most, in perchlorates, where our DFT code's match a calculation with all the electrons."}, "notes": ["A Bader charge is not an oxidation state: in a salt it's usually smaller, and in an alloy it also counts how the atoms share the space.", "Our own script averages the atoms' charges, and gives any maximum of the density on a bond between two like atoms of a non-metal or metalloid to those atoms.", "Electrons between the atoms, as in an electride, count as an atom's unless the density has a maximum there."], "structure": {"cell": {"a": 6.204, "c": 5.061}, "sites": [["Zr", "6h", 0.8279, 0.6558, 0.25], ["Al", "2c", "1/3", "2/3", 0.25]], "relaxed_in": "r²SCAN", "starting_structure": "a calculated one from the Open Quantum Materials Database"}, "values": {"mean_charges_e": {"Zr": 0.4, "Al": -1.19}, "mean_basin_volumes_Å3": {"Zr": 20.2, "Al": 23.6}}, "ground_state": {"method": "r²SCAN", "program": "our DFT code", "energy_above_hull_meV_per_atom": 9, "magnetic_order": "none"}, "notes_on_the_results": {"notes": ["The remaining notes are on the crystal's structure and ground state.", "The crystal lies 9 meV per atom above another structure of this formula, one from the Materials Project in space group Pm-3m."]}, "run_times": {"this_property": ["Our DFT code, r²SCAN single point with Bader charges (8 atoms, 640 k-points): 15 s on 4 vCPUs (AMD EPYC)."]}}